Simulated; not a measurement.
{"material": "Im-3m Cr(100) on I4/mmm Hf₃Te₂(001)", "family": "joints between two conductors", "design": {"substrate": "Hf3Te2", "film": "Cr", "fit": 1}, "method": "One abrupt interface between two stoichiometric slabs in vacuum, at 0 K, with the film strained to the substrate. Indices are on the axes of each space group's standard setting. Each crystal was relaxed beforehand in r²SCAN+rVV10 in VASP. The learned potential PET-MAD ranked its faces and endings, and with D3 chose the arrangement, and but for magnetic metals and some other magnets set the film's thinning and inner displacements and each slab's far face, which DFT holds as they are. r²SCAN+rVV10 in our DFT code (PAW, 480 eV, dipole correction) relaxed up to 6 Å on each side of the interface, and the same atoms of each slab alone, for up to three pairs of endings. The values are those of the pair with the highest work of separation less the cost of its two cuts, which is the potential's less what the bare slabs gain in DFT.", "check_against_measurements": {"summary": "The works were compared with published values for 30 pairs. The 6 pairs of solid elements, whose values rest on estimated surface energies, were 0.27 J/m² off (root mean square), but the 24 of a metal on a carbide, nitride or boride, mostly measured as liquid drops and then raised by 28% (the median by which the solid metals' calculated surface energies exceed their liquids' measured surface tensions), were 1.3 J/m² too high on average, and their differences hardly beat predicting none (1.15 against 1.26 J/m²). The work functions of 41 faces, nearly all of elements, were 0.31 eV off, and 0.11 eV too low on average. Works between other compounds, and the distance, are unchecked. About a fifth of the library was added after this comparison: most of its magnets, ordered alloys and semimetals, every crystal of over 24 atoms, and those with Pr, Nd or a noble gas.", "properties": {"work of separation": {"bar": "missed, with an error in a change of 1.18 J/m², against a bar of 0.45 and 1.44 for predicting no change", "least_change_taken_as_resolved": "1.45 J/m²"}, "contact potential": {"bar": "missed, with an error in a change of 0.41 eV, against a bar of 0.30 and 0.82 for predicting no change", "least_change_taken_as_resolved": "0.45 eV"}}}, "warnings": ["r²SCAN makes chromium's moments several times too large, and its real order is a spin-density wave, so these values needn't be real chromium's.", "Chromium's calculated lattice constant is 2.3% over the measured one, so the strains aren't real chromium's.", "Nothing tests how far the two crystals would react in time, or whether this interface could be grown. Other faces, endings or oxygen contents can give very different values."], "substrate": {"formula": "Hf3Te2", "space_group": "I4/mmm", "lattice_lengths_A": [3.68, 3.68, 18.276], "face": "(001)", "cells_in_the_ending": 1, "outer_planes_before_relaxing": "Te, Hf at 1.3 Å", "on_the_relaxed_bare_face": "each element's outermost atom lies at a depth of 0.0 Å for Te and 1.3 Å for Hf", "bare_work_function_eV": 4.09}, "film": {"formula": "Cr", "space_group": "Im-3m", "lattice_lengths_A": [2.951, 2.951, 2.951], "face": "(100)", "cells_in_the_ending": 1, "outer_planes_before_relaxing": "Cr, Cr at 1.5 Å, Cr at 3.0 Å", "space_group_note": "The group is that without the spins. The cell was relaxed in a magnetic order of lower symmetry.", "note": "The lattice lengths are the unstrained crystal's, and the bare levels the strained film's.", "bare_work_function_eV": 3.84}, "fit": "8 cells of Cr(100) on 5 of Hf₃Te₂(001), with [01-1] along [2-10], in 67.7 Å² and 114 atoms; the film is strained by −1.4% and −1.4% in the plane and +1.5% along its normal", "values": {"work_of_separation_J_per_m2": 1.19, "shortest_distance_across_A": 2.68, "contact_potential_eV": -0.25}, "standard_errors": {}, "definitions": {"work_of_separation_J_per_m2": "The energy to part the interface into two relaxed slabs, with the film still strained.", "shortest_distance_across_A": "The shortest distance between an atom of the substrate and one of the film.", "contact_potential_eV": "The film's work function less the substrate's, on the bare faces that join."}, "search": ["the learned potential PET-MAD, with D3's dispersion, relaxed 32 placings, and has a work of separation of 1.61 J/m² for this one", "Hf₃Te₂ ends, before relaxing and in one cell of its face, in Te, Hf at 1.3 Å", "Cr ends, before relaxing and in one cell of its face, in Cr, Cr at 1.5 Å, Cr at 3.0 Å", "the potential has no spin, and was given V in place of Cr", "in the search, magnetic Cr kept its bulk's structure throughout"], "other_endings": [], "bonding": "shortest distance across 2.68 Å (Cr–Te, the film's atom first); contacts within 1.17 times their covalent radii and 0.7 Å of both atoms' shortest: Cr–Te 17.7 per nm² at 2.68–3.10 Å", "magnetism": ["bulk Cr is antiferromagnetic, with 2.7 µB on Cr, which came lowest from 3 collinear starts in VASP's r²SCAN before it was relaxed, by 293 meV for each magnetic atom; longer and non-collinear orders weren't tried, and the real crystal's may differ", "in our DFT code's spheres, which differ from VASP's, its magnetic atoms nearest the interface have 3.0 to 3.2 µB on Cr, against 3.2 µB on Cr at the bare face; inside the slab they have 2.4 µB on Cr", "Cr's cells are counted as magnetic ones, and its slab's moments needn't cancel", "with spins started as in the bulk, the joined cell has −1.4 µB, and its parts 0.0"], "moments_of_the_structures_atoms_bohr_magnetons": [0.0, 0.0, 0.0, 0.0, 0.0, 0.0, 0.01, 0.01, 0.05, -0.03, 0.0, 0.0, 0.0, 0.0, 0.0, 0.0, 0.01, 0.01, 0.05, -0.01, 0.0, 0.0, 0.0, 0.0, 0.0, 0.0, 0.01, 0.01, 0.04, -0.01, 0.0, 0.0, 0.0, 0.0, 0.0, 0.0, 0.01, 0.01, 0.05, -0.01, 0.0, 0.0, 0.0, 0.0, 0.0, -0.0, 0.01, -0.02, 0.05, -0.01, -3.26, 2.62, -2.44, 2.44, -2.41, 2.4, -2.53, 2.95, -3.26, 2.62, -2.45, 2.44, -2.43, 2.41, -2.66, 3.18, -3.26, 2.62, -2.44, 2.44, -2.41, 2.41, -2.53, 3.18, -3.26, 2.62, -2.43, 2.44, -2.39, 2.4, -2.41, 2.95, -3.26, 2.62, -2.44, 2.44, -2.41, 2.41, -2.53, 3.18, -3.26, 2.62, -2.44, 2.44, -2.41, 2.41, -2.53, 3.18, -3.26, 2.62, -2.44, 2.44, -2.41, 2.4, -2.53, 2.95, -3.26, 2.62, -2.44, 2.44, -2.41, 2.4, -2.53, 2.95], "structure": {"cell_A": [[3.68, 7.36, 0.0], [-7.36, 3.68, 0.0], [0.0, 0.0, 40.96]], "symbols": "Te Hf Hf Hf Te Te Hf Hf Hf Te Te Hf Hf Hf Te Te Hf Hf Hf Te Te Hf Hf Hf Te Te Hf Hf Hf Te Te Hf Hf Hf Te Te Hf Hf Hf Te Te Hf Hf Hf Te Te Hf Hf Hf Te Cr Cr Cr Cr Cr Cr Cr Cr Cr Cr Cr Cr Cr Cr Cr Cr Cr Cr Cr Cr Cr Cr Cr Cr Cr Cr Cr Cr Cr Cr Cr Cr Cr Cr Cr Cr Cr Cr Cr Cr Cr Cr Cr Cr Cr Cr Cr Cr Cr Cr Cr Cr Cr Cr Cr Cr Cr Cr Cr Cr Cr Cr Cr Cr", "substrate_atoms": 50, "positions_from_the_learned_potential_A": [[-1.84, 5.52, 6.52], [-3.68, 3.68, 7.84], [-1.84, 5.52, 9.52], [-3.68, 3.68, 11.22], [-1.84, 5.52, 12.54], [-3.68, 3.68, 15.62], [-1.84, 5.52, 16.94], [-3.69, 3.7, 18.62], [-1.84, 5.54, 20.26], [-0.0, 7.36, 21.79], [-1.84, 9.2, 6.52], [-3.68, 7.36, 7.84], [-1.84, 9.2, 9.52], [-3.68, 7.36, 11.22], [-1.84, 9.2, 12.54], [-3.68, 7.36, 15.62], [-1.84, 9.2, 16.94], [-3.7, 7.35, 18.62], [-1.83, 9.2, 20.26], [-3.64, 3.62, 21.55], [-5.52, 5.52, 6.52], [-3.68, 11.04, 7.84], [-5.52, 5.52, 9.52], [-7.36, 3.68, 11.22], [-5.52, 5.52, 12.54], [-7.36, 3.68, 15.62], [-5.52, 5.52, 16.94], [-7.34, 3.69, 18.62], [-5.52, 5.52, 20.35], [-3.62, 7.4, 21.55], [1.84, 5.52, 6.52], [0.0, 3.68, 7.84], [1.84, 5.52, 9.52], [0.0, 3.68, 11.22], [1.84, 5.52, 12.54], [0.0, 3.68, 15.62], [1.84, 5.52, 16.94], [0.01, 3.66, 18.62], [1.82, 5.52, 20.25], [3.62, 7.32, 21.55], [-1.84, 1.84, 6.52], [0.0, 7.36, 7.84], [-1.84, 1.84, 9.52], [0.0, 7.36, 11.22], [-1.84, 1.84, 12.54], [0.0, 7.36, 15.62], [-1.84, 1.84, 16.94], [0.0, 7.36, 18.67], [-1.84, 1.82, 20.26], [-0.04, 3.74, 21.55], [-1.85, 3.68, 34.44], [-3.69, 4.6, 32.94], [-1.85, 3.68, 31.45], [-3.69, 4.6, 29.95], [-1.85, 3.68, 28.45], [-3.69, 4.6, 26.95], [-1.85, 3.68, 25.45], [-3.69, 4.6, 23.96], [-0.01, 7.36, 34.44], [-1.85, 8.28, 32.94], [-0.01, 7.36, 31.45], [-1.85, 8.28, 29.95], [-0.01, 7.36, 28.45], [-1.85, 8.28, 26.95], [-0.01, 7.36, 25.45], [-1.85, 8.28, 23.96], [-0.93, 0.92, 34.44], [-2.77, 1.84, 32.94], [-0.93, 0.92, 31.45], [-2.77, 1.84, 29.95], [-0.93, 0.92, 28.45], [-2.77, 1.84, 26.95], [-0.93, 0.92, 25.45], [-2.77, 1.84, 23.96], [-5.53, 5.52, 34.44], [-0.01, 2.76, 32.94], [-5.53, 5.52, 31.45], [-0.01, 2.76, 29.95], [-5.53, 5.52, 28.45], [-0.01, 2.76, 26.95], [-5.53, 5.52, 25.45], [-0.01, 2.76, 23.96], [0.91, 4.6, 34.44], [-0.93, 5.52, 32.94], [0.91, 4.6, 31.45], [-0.93, 5.52, 29.95], [0.91, 4.6, 28.45], [-0.93, 5.52, 26.95], [0.91, 4.6, 25.45], [-0.93, 5.52, 23.96], [-3.69, 9.2, 34.44], [1.83, 6.44, 32.94], [-3.69, 9.2, 31.45], [1.83, 6.44, 29.95], [-3.69, 9.2, 28.45], [1.83, 6.44, 26.95], [-3.69, 9.2, 25.45], [1.83, 6.44, 23.96], [-4.61, 2.76, 34.44], [-6.45, 3.68, 32.94], [-4.61, 2.76, 31.45], [-6.45, 3.68, 29.95], [-4.61, 2.76, 28.45], [-6.45, 3.68, 26.95], [-4.61, 2.76, 25.45], [-6.45, 3.68, 23.96], [-2.77, 6.44, 34.44], [-4.61, 7.36, 32.94], [-2.77, 6.44, 31.45], [-4.61, 7.36, 29.95], [-2.77, 6.44, 28.45], [-4.61, 7.36, 26.95], [-2.77, 6.44, 25.45], [-4.61, 7.36, 23.96]], "relaxed_positions_A": [[-1.84, 5.52, 6.52], [-3.68, 3.68, 7.84], [-1.84, 5.52, 9.52], [-3.68, 3.68, 11.22], [-1.84, 5.52, 12.54], [-3.68, 3.68, 15.62], [-1.84, 5.52, 16.94], [-3.68, 3.69, 18.62], [-1.84, 5.53, 20.3], [-0.0, 7.36, 21.77], [-1.84, 9.2, 6.52], [-3.68, 7.36, 7.84], [-1.84, 9.2, 9.52], [-3.68, 7.36, 11.22], [-1.84, 9.2, 12.54], [-3.68, 7.36, 15.62], [-1.84, 9.2, 16.94], [-3.69, 7.36, 18.62], [-1.83, 9.2, 20.3], [-3.65, 3.65, 21.61], [-5.52, 5.52, 6.52], [-3.68, 11.04, 7.84], [-5.52, 5.52, 9.52], [-7.36, 3.68, 11.22], [-5.52, 5.52, 12.54], [-7.36, 3.68, 15.62], [-5.52, 5.52, 16.94], [-7.35, 3.68, 18.62], [-5.52, 5.52, 20.32], [-3.65, 7.39, 21.62], [1.84, 5.52, 6.52], [0.0, 3.68, 7.84], [1.84, 5.52, 9.52], [0.0, 3.68, 11.22], [1.84, 5.52, 12.54], [0.0, 3.68, 15.62], [1.84, 5.52, 16.94], [0.0, 3.67, 18.62], [1.83, 5.52, 20.29], [3.65, 7.33, 21.61], [-1.84, 1.84, 6.52], [0.0, 7.36, 7.84], [-1.84, 1.84, 9.52], [0.0, 7.36, 11.22], [-1.84, 1.84, 12.54], [0.0, 7.36, 15.62], [-1.84, 1.84, 16.94], [0.0, 7.36, 18.67], [-1.84, 1.83, 20.3], [-0.03, 3.71, 21.62], [-1.85, 3.68, 34.48], [-3.69, 4.6, 32.98], [-1.85, 3.68, 31.48], [-3.69, 4.6, 29.98], [-1.85, 3.68, 28.51], [-3.69, 4.6, 27.03], [-1.85, 3.68, 25.53], [-3.7, 4.61, 24.12], [-0.01, 7.36, 34.48], [-1.85, 8.28, 32.98], [-0.01, 7.36, 31.48], [-1.85, 8.28, 29.98], [-0.01, 7.36, 28.5], [-1.85, 8.27, 27.01], [-0.01, 7.36, 25.51], [-1.87, 8.27, 23.98], [-0.93, 0.92, 34.48], [-2.77, 1.84, 32.98], [-0.93, 0.92, 31.48], [-2.77, 1.84, 29.98], [-0.93, 0.92, 28.51], [-2.77, 1.84, 27.01], [-0.93, 0.92, 25.54], [-2.77, 1.86, 23.98], [-5.53, 5.52, 34.48], [-0.01, 2.76, 32.98], [-5.53, 5.52, 31.48], [-0.01, 2.76, 29.98], [-5.53, 5.52, 28.51], [-0.01, 2.76, 27.03], [-5.53, 5.52, 25.56], [0.0, 2.74, 24.12], [0.91, 4.6, 34.48], [-0.93, 5.52, 32.98], [0.91, 4.6, 31.48], [-0.93, 5.52, 29.98], [0.91, 4.6, 28.51], [-0.92, 5.52, 27.01], [0.91, 4.6, 25.54], [-0.92, 5.49, 23.98], [-3.69, 9.2, 34.48], [1.83, 6.44, 32.98], [-3.69, 9.2, 31.48], [1.83, 6.44, 29.98], [-3.69, 9.2, 28.51], [1.83, 6.44, 27.01], [-3.69, 9.2, 25.53], [1.86, 6.44, 23.98], [-4.61, 2.76, 34.48], [-6.45, 3.68, 32.98], [-4.61, 2.76, 31.48], [-6.45, 3.68, 29.98], [-4.61, 2.75, 28.51], [-6.45, 3.68, 27.03], [-4.61, 2.75, 25.54], [-6.43, 3.68, 24.12], [-2.77, 6.44, 34.48], [-4.61, 7.36, 32.98], [-2.77, 6.44, 31.48], [-4.61, 7.36, 29.98], [-2.76, 6.44, 28.51], [-4.61, 7.36, 27.03], [-2.76, 6.44, 25.54], [-4.62, 7.35, 24.11]], "largest_force_eV_per_A": 0.046}, "run_times": ["structure search with the learned potential PET-MAD and D3 (114 atoms): 109 s on 16 vCPUs (AMD EPYC).", "r²SCAN+rVV10 relaxation of a slab in our DFT code, 3 runs (50 to 114 atoms): 28 to 863 s each on 16 vCPUs (AMD EPYC).", "r²SCAN+rVV10 single point of a slab in our DFT code (114 atoms): 360 s on 60 vCPUs (AMD EPYC).", "r²SCAN+rVV10 single point of a slab in our DFT code, 2 runs (50 to 64 atoms): 12 to 34 s each on 16 vCPUs (AMD EPYC)."]}